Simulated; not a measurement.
{"formula": "Y3Pd5Cu2", "space_group": "P4/mbm", "property": "orbital make-up of the electronic states", "method": {"name": "r²SCAN, with Löwdin's projections of the states", "program": "our DFT code", "known_error": "In our tests on 61 crystals, our DFT code and VASP agreed within 0.05 eV on a centre and 1 point on a share nine times in ten, but another choice of orbitals often changes a share by 10 to 60% of itself, and typically moves a centre by 0.1 eV, or by 0.3 for an early metal's d and 0.7 for a metal's p."}, "notes": ["Our DFT code projects the states on free atoms' orbitals, made orthogonal by Löwdin's method, and our own script averages over energy, so counts and shares are approximate.", "A shell's centre is the mean energy of the middle 80% of its filled states, over all its element's atoms, and its marks are the means around their 10% and 90% points. Its count includes its share of the bonds, so a formally empty shell has one too.", "Energies are from the Fermi level, and states are counted down to −12 eV, or −17 for Y 4d. A shell may have gaps between its marks, so its centre is a mean and needn't be a level. Weight in a distant band can pull a mark far out, and the centre too.", "Densities of states are of both spins, and are converged to about 5%, except beside narrow peaks and in dips. Those at the Fermi level are averaged over about 0.1 eV, so beside a steep edge they take in its tail.", "The rest of the states lies in shells that aren't named, such as most elements' outer s, or in no orbital, as between the atoms. Most metals' empty p shells aren't projected on, so their neighbours' counts and shares take in part of that weight.", "The d shell of Y is wide enough to take in part of the neighbours' states, so its weight in the filled states and at the Fermi level can be too high."], "values": {"filled_shells": {"Y 4d": {"electrons_per_atom": 1.9, "centre_eV": -2.59, "lower_mark_eV": -4.7, "upper_mark_eV": -0.3}, "Pd 4d": {"electrons_per_atom": 9.3, "centre_eV": -3.2, "lower_mark_eV": -4.6, "upper_mark_eV": -1.8}, "Cu 3d": {"electrons_per_atom": 9.7, "centre_eV": -3.04, "lower_mark_eV": -4.4, "upper_mark_eV": -1.8}}, "states_at_the_fermi_level_per_eV_per_atom": 0.43, "mean_states_per_eV_per_atom_in_ranges_from_the_fermi_level": {"−1.5 to 0 eV": 0.47, "−0.3 to 0 eV": 0.49, "0 to 0.3 eV": 0.44, "0 to 1.5 eV": 0.57}, "shares_at_the_fermi_level_percent": {"Y 4d": 41, "Pd 4d": 20, "Cu 3d": 4, "the rest": 35}, "states_at_the_fermi_level_per_eV_per_atom_of_its_element": {"Y 4d": 0.58, "Pd 4d": 0.17, "Cu 3d": 0.094}}, "structure": {"cell": {"a": 9.637, "c": 3.883}, "sites": [["Y", "2a", 0, 0, 0], ["Y", "4g", 0.1737, 0.6737, 0], ["Pd", "2c", 0, 0.5, 0.5], ["Pd", "8j", 0.0731, 0.2137, 0.5], ["Cu", "4g", 0.3805, 0.8805, 0]], "relaxed_in": "r²SCAN", "starting_structure": "a calculated one from the Alexandria database"}, "ground_state": {"method": "r²SCAN", "program": "our DFT code", "energy_above_hull_meV_per_atom": 42, "magnetic_order": "none"}, "notes_on_the_results": {"notes": ["Within 1.5 eV of the Fermi level the density of states, per eV and atom and averaged over about 0.1 eV, is highest (0.81) at the lower end of that range. Within 1.5 eV of the Fermi level it is lowest (0.33) at −1.10 eV."]}, "run_times": {"this_property": ["Our DFT code, r²SCAN single point with density of states (20 atoms, 144 k-points, 833-point k-mesh for the density of states): 87 s on 16 vCPUs (Intel Xeon)."]}}